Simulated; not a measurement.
{"title": "SiH₄(g) + Cl* → H* + SiH₃Cl(g), at a surface Si atom on Cl-covered Si(111)", "sort": "exchange with a surface group", "process": "epitaxy on Si from the vapour, or its doping, pretreatment or contamination", "equation": "SiH₄(g) + Cl* → H* + SiH₃Cl(g)", "surface": "Cl-covered Si(111): unreconstructed. Each dangling bond bears Cl. The site is a surface Si atom. In the equation, * marks a group on the surface.", "molecules": ["silane"], "series": [{"series": "exchange with a surface group, as the face changes (reaction: SiH₄(g) + Cl* → H* + SiH₃Cl(g); crystal: Si; cover of the other sites: Cl)", "what_changes": "the face", "here": "(111), at a surface Si atom"}, {"series": "exchange with a surface group, as the reaction changes (crystal: Si; face: (111); cover of the other sites: Cl; at a surface Si atom)", "what_changes": "the reaction", "here": "SiH₄(g) + Cl* → H* + SiH₃Cl(g)"}, {"series": "exchange with a surface group, as the crystal changes (reaction: SiH₄(g) + Cl* → H* + SiH₃Cl(g); face: (111); cover of the other sites: Cl)", "what_changes": "the crystal", "here": "Si, at a surface Si atom"}], "method": {"slab": "The slab has 8 atomic layers, and was built at the bulk's r²SCAN+rVV10 lattice constants. Its lowest two layers are held, as is the underside's ending of H. The top's reconstruction and cover were chosen, and weren't tested against others. For this record DFT relaxed all but the 27 held atoms of the slab's 90 (Si₇₂H₉Cl₉), in a periodic cell of 11.53 by 11.53 Å at 120° (1.15 nm²) that is 30 Å high.", "dft": "Plane-wave PAW DFT in our DFT code, with a cutoff of 510 eV (around which the plane waves fade out), a 2×2 mesh of k-points shifted from Γ by 0.5 and 0.5 of a step, Gaussian smearing of 0.02 eV and a dipole correction. Each gas is one molecule in a box, at the same cutoff. Structures were converged on r²SCAN+rVV10's own forces, to 0.03 eV/Å unless a doubt says otherwise, by our optimiser, in which a learned potential only chooses the next point. Each energy is then a single point with a search for lower electronic states, magnetic ones included. The values in HSE06-D3(BJ), rev-vdW-DF2 and RPBE are such single points on r²SCAN+rVV10's structures, and not those methods' own minima or saddles. RPBE has no dispersion term, so can put a state that dispersion binds, as it does a large adsorbed molecule, far too high.", "search": "Paths were searched with the potential PET-MAD (PET-MAD-S 1.6, learned from r²SCAN without spin), with D3(BJ) added. From 1 choice of reacting atoms it relaxed 130 poses with the bonds half made, tried to climb from 18 of them to saddles, and drove the bonds from 10 other starts, and found 12 paths, repeats included. 3 of the lowest paths were then tried in DFT. The record gives one that runs downhill from the gas if there is one, and otherwise the lowest, preferring those without side reactions. Each saddle has a negative curvature in DFT, and was followed down on both sides. A lower path, or another reaction altogether, may exist. Any barrier between the gas and the path's start wasn't searched for in DFT.", "clusters": "A value “on a cluster” is the slab's in HSE06-D3(BJ), plus the named method's less HSE06-D3(BJ)'s on H13ClSi5, which is cut from each structure around the reacting atoms, with H on its 9 cut bonds. A gas is its own cluster. Those runs are our DFT code's, all-electron and scalar-relativistic, with the functionals in x2c-TZVPPall with added diffuse functions, and with no counterpoise correction. CCSD(T) is on restricted Hartree–Fock orbitals, with a frozen core and frozen natural orbitals, in x2c-TZVPPall, and MP2 adds the step to x2c-QZVPPall with diffuse functions, without extrapolating. Whatever the cluster leaves out, such as most of a molecule's binding by dispersion, stays the hybrid's. As a test of the cut, the change from r²SCAN+rVV10 to HSE06-D3(BJ) in the barrier differs by 0.05 eV between cluster and slab, or 2% of that value.", "zero_point_terms": "They are harmonic, from the vibrations of 10 atoms at and around the reacting bonds, with all the others held. Each is for r²SCAN+rVV10's own states, and needn't suit a method whose value is between others.", "warnings": "The optimiser's points go through the program's interface for dynamics, which can warn of a trajectory's energy whenever the search jumps to an unrelated structure. A real change of electronic state at a given structure shows against its single point, and is then listed as a doubt."}, "known_errors": ["This sort of step hasn't been checked against measurements. Where 17 of our saddles' energies from the gas were set against experiments, mostly for small molecules on silicon and metals, r²SCAN+rVV10 was off by 0.38 eV on average (70% of their mean size), and too low in 16. On the same structures the error was 0.30 eV (55%) in rev-vdW-DF2, 0.28 eV (51%) in RPBE.", "In 94 random steps of this kind, a second search with two to four times the tries found a path more than 0.1 eV lower, or one with no barrier, in 6, where barriers averaged 1.0 eV. Six slower ones hadn't ended, and neither search can find a mechanism that wasn't among its routes.", "On our structures, mostly of non-metals, VASP's single points repeated 133 of r²SCAN+rVV10's barriers to 0.008 eV on average (1% of their mean size), and 159 reaction energies to 0.012 eV (1%). A finer k-mesh moved such values by under 0.01 eV on average (under 1%), and by 0.17 eV at most.", "Energies are electronic ones, extrapolated to no smearing, with no zero-point, thermal or entropy terms and no spin–orbit coupling. They hold for this slab and coverage, and the slab's size wasn't varied for this case."], "reacting_bonds": {"site_and_mechanism": "the two bonds swap partners", "bonds_to_form": ["H92–Si5", "Si91–Cl89"], "bonds_to_break": ["H92–Si91", "Si5–Cl89"]}, "outcome": "One saddle was found on the path.", "values": [{"quantity": "barrier", "definition": "The energy of the saddle less that of the adsorbed complex. The path itself starts 0.05 eV above the latter, and no barrier between those two was calculated.", "eV": {"r²SCAN+rVV10": 2.08, "CCSD(T) on a cluster": 2.29, "HSE06-D3(BJ)": 2.03, "rev-vdW-DF2": 1.99, "RPBE": 2.56, "ωB97M-V on a cluster": 2.22}, "agreement": "The slab's 3 methods with dispersion span 0.09 eV, or 4% of r²SCAN+rVV10's value.", "zero_point_term_to_add_eV": {"r²SCAN+rVV10": 0.01}}, {"quantity": "saddle's energy from the gas", "definition": "The energy of the saddle less that of the reactants apart. It's negative where the saddle lies below the gas's level.", "eV": {"r²SCAN+rVV10": 1.94, "CCSD(T) on a cluster": 2.13, "HSE06-D3(BJ)": 1.85, "rev-vdW-DF2": 1.85, "RPBE": 2.62, "ωB97M-V on a cluster": 2.06}, "agreement": "The slab's 3 methods with dispersion agree on the sign, and span 0.09 eV, or 5% of r²SCAN+rVV10's value. RPBE, without dispersion, has the same sign as r²SCAN+rVV10.", "zero_point_term_to_add_eV": {"r²SCAN+rVV10": 0.03}}, {"quantity": "reverse barrier", "definition": "The energy of the saddle less that of the path's end.", "eV": {"r²SCAN+rVV10": 2.2, "CCSD(T) on a cluster": 2.43, "HSE06-D3(BJ)": 2.16, "rev-vdW-DF2": 2.1, "RPBE": 2.82, "ωB97M-V on a cluster": 2.35}, "agreement": "The slab's 3 methods with dispersion span 0.10 eV, or 5% of r²SCAN+rVV10's value.", "zero_point_term_to_add_eV": {"r²SCAN+rVV10": -0.01}}, {"quantity": "largest rise", "definition": "Each method's own largest rise from one state to a later one, between the reactants and the products, among the states that it calculated. In r²SCAN+rVV10 it's from the adsorbed complex to the saddle.", "eV": {"r²SCAN+rVV10": 2.08, "CCSD(T) on a cluster": 2.29, "HSE06-D3(BJ)": 2.03, "rev-vdW-DF2": 1.99, "RPBE": 2.62, "ωB97M-V on a cluster": 2.22}, "agreement": "The slab's 3 methods with dispersion span 0.09 eV, or 4% of r²SCAN+rVV10's value.", "zero_point_term_to_add_eV": {"r²SCAN+rVV10": 0.01}}, {"quantity": "adsorption energy", "definition": "The energy of the adsorbed complex less that of the reactants apart. It's negative where the gas binds, before it reacts. Only places near the reacting sites were searched.", "eV": {"r²SCAN+rVV10": -0.14, "CCSD(T) on a cluster": -0.16, "HSE06-D3(BJ)": -0.18, "rev-vdW-DF2": -0.14, "RPBE": 0.06, "ωB97M-V on a cluster": -0.16}, "agreement": "The slab's 3 methods with dispersion agree on the sign, and span 0.04 eV, or 29% of r²SCAN+rVV10's value. RPBE, without dispersion, has the opposite sign to r²SCAN+rVV10.", "zero_point_term_to_add_eV": {"r²SCAN+rVV10": 0.02}}, {"quantity": "reaction energy", "definition": "The energy of the products apart less that of the reactants apart. It's negative where the step releases energy. The surface after was relaxed from this path's end, and may not be in its lowest form.", "eV": {"r²SCAN+rVV10": -0.04, "CCSD(T) on a cluster": -0.03, "HSE06-D3(BJ)": 0.0, "rev-vdW-DF2": -0.02, "RPBE": -0.29, "ωB97M-V on a cluster": -0.01}, "agreement": "The slab's 3 methods with dispersion span 0.04 eV. RPBE, without dispersion, has the same sign as r²SCAN+rVV10.", "zero_point_term_to_add_eV": {"r²SCAN+rVV10": 0.03}}, {"quantity": "reaction energy before anything leaves", "definition": "The energy of the path's end less that of the reactants apart.", "eV": {"r²SCAN+rVV10": -0.26, "CCSD(T) on a cluster": -0.31, "HSE06-D3(BJ)": -0.31, "rev-vdW-DF2": -0.25, "RPBE": -0.2, "ωB97M-V on a cluster": -0.29}, "agreement": "The slab's 3 methods with dispersion agree on the sign, and span 0.06 eV, or 23% of r²SCAN+rVV10's value. RPBE, without dispersion, has the same sign as r²SCAN+rVV10.", "zero_point_term_to_add_eV": {"r²SCAN+rVV10": 0.05}}, {"quantity": "desorption energy of what leaves", "definition": "The energy of the products apart less that of the path's end. It includes the surface's relaxation afterwards, and no barrier to it was searched for.", "eV": {"r²SCAN+rVV10": 0.22, "CCSD(T) on a cluster": 0.28, "HSE06-D3(BJ)": 0.3, "rev-vdW-DF2": 0.23, "RPBE": -0.09, "ωB97M-V on a cluster": 0.28}, "agreement": "The slab's 3 methods with dispersion agree on the sign, and span 0.08 eV, or 36% of r²SCAN+rVV10's value. RPBE, without dispersion, has the opposite sign to r²SCAN+rVV10.", "zero_point_term_to_add_eV": {"r²SCAN+rVV10": -0.01}}], "rate_constants": {"about": "log₁₀ of rates in s⁻¹ over one saddle at one site, by harmonic transition-state theory. Each takes its method's energies, and r²SCAN+rVV10's quantum vibrations of the atoms that the zero-point terms cover, with those under 50 cm⁻¹ raised to that. The spread is that of the methods with dispersion. It isn't the whole error, since tunnelling, other paths, anharmonic motion and the other atoms' entropy are left out. None is given where a barrier is too low for the theory, or from a molecule that the method binds by under 3kT. They haven't been checked against measurements, and aren't rates of growth or etching.", "tables": [{"of": "From the gas over the saddle. It's for a free site and an ideal gas at 1 Torr, and holds while adsorbed molecules mostly desorb again. None is given where they would mostly fill the site.", "rates": [{"celsius": 400, "log10_per_second": {"r²SCAN+rVV10": -12.8, "CCSD(T) on a cluster": -14.1, "HSE06-D3(BJ)": -12.1, "rev-vdW-DF2": -12.1, "RPBE": -17.9, "ωB97M-V on a cluster": -13.7}, "spread_in_decades": 2.0}, {"celsius": 600, "log10_per_second": {"r²SCAN+rVV10": -9.3, "CCSD(T) on a cluster": -10.3, "HSE06-D3(BJ)": -8.8, "rev-vdW-DF2": -8.7, "RPBE": -13.2, "ωB97M-V on a cluster": -10.0}, "spread_in_decades": 1.6}, {"celsius": 800, "log10_per_second": {"r²SCAN+rVV10": -7.0, "CCSD(T) on a cluster": -7.9, "HSE06-D3(BJ)": -6.6, "rev-vdW-DF2": -6.6, "RPBE": -10.2, "ωB97M-V on a cluster": -7.6}, "spread_in_decades": 1.3}, {"celsius": 1000, "log10_per_second": {"r²SCAN+rVV10": -5.5, "CCSD(T) on a cluster": -6.2, "HSE06-D3(BJ)": -5.1, "rev-vdW-DF2": -5.1, "RPBE": -8.2, "ωB97M-V on a cluster": -5.9}, "spread_in_decades": 1.1}]}, {"of": "Backwards from the path's end over the saddle. The molecule can desorb instead, so this doesn't rank gases by how readily they react.", "rates": [{"celsius": 400, "log10_per_second": {"r²SCAN+rVV10": -5.7, "CCSD(T) on a cluster": -7.5, "HSE06-D3(BJ)": -5.5, "rev-vdW-DF2": -5.0, "RPBE": null, "ωB97M-V on a cluster": -6.9}, "spread_in_decades": 2.5}, {"celsius": 600, "log10_per_second": {"r²SCAN+rVV10": null, "CCSD(T) on a cluster": -3.4, "HSE06-D3(BJ)": -1.8, "rev-vdW-DF2": null, "RPBE": null, "ωB97M-V on a cluster": -2.9}}, {"celsius": 800, "log10_per_second": {"r²SCAN+rVV10": null, "CCSD(T) on a cluster": null, "HSE06-D3(BJ)": 0.5, "rev-vdW-DF2": null, "RPBE": null, "ωB97M-V on a cluster": null}}]}]}, "states": {"about": "All of these are r²SCAN+rVV10's, unless a key names another method. An atom's number is its place in the cell, and a bonded neighbour is any atom within about 1.3 times the sum of the covalent radii, which at a saddle can be a mere contact. Energies count from the surface before the step, with any arriving gas far away. An imaginary wavenumber is from DFT's curvature along a direction that the optimiser's model gave, so its size is a lower limit. Stiff vibrations are the harmonic ones above 1300 cm⁻¹, of the atoms around the reacting bonds alone. Bader's charges are left out where their basins were doubtful, and on a slab with covalent bonds between like atoms, where their signs can mislead. Löwdin's are on another scale, and are too positive by the electrons that their orbitals miss, as their mean shows. A slab's gap and edges are those of the whole thin slab at its k-points, surface states and underside included, so they aren't the material's own. Those points omit Γ, so they can overstate even the slab's gap, and serve only to compare states. Where a molecule has no bound empty level, its LUMO is a state of its box. The dipole is the whole cell's, and is positive where its positive end is on top.", "in_order": [{"state": "the surface before the step", "is": "a minimum", "lengths_Å": {"Si5–Cl89": 2.06}, "bonded_neighbours_Å": {"Si5": "Cl89 2.06, Si14 2.35, Si18 2.35, Si17 2.35", "Cl89": "Si5 2.06"}, "loewdin_charges_e": {"Si5": 0.4, "Cl89": -0.2, "mean of all atoms": 0.04}, "gap_eV": {"r²SCAN+rVV10": 1.18, "HSE06-D3(BJ)": 1.61}, "band_edges_from_the_vacuum_eV": {"r²SCAN+rVV10": {"highest_filled": -6.02, "lowest_empty": -4.83}, "HSE06-D3(BJ)": {"highest_filled": -6.34, "lowest_empty": -4.73}}, "dipole_e_Å": -0.7}, {"state": "the arriving gas", "is": "a molecule of SiH₄", "lengths_Å": {"H92–Si91": 1.48}, "stiff_vibrations_per_cm": [2237, 2242, 2243, 2244], "bonded_neighbours_Å": {"Si91": "H94 1.48, H93 1.48, H92 1.48, H95 1.48", "H92": "Si91 1.48"}, "loewdin_charges_e": {"Si91": 0.56, "H92": -0.08, "mean of all atoms": 0.05}, "homo_lumo_gap_eV": {"r²SCAN+rVV10": 8.81, "HSE06-D3(BJ)": 9.0}}, {"state": "the adsorbed complex", "is": "a minimum off the path, the lowest that was found with the gas whole, which may lie at another site", "energy_eV": -0.14, "lengths_Å": {"H92–Si91": 1.48, "Si91–Cl85": 3.83, "Si91–Cl88": 3.99}, "stiff_vibrations_per_cm": [2233, 2240, 2241, 2241], "bonded_neighbours_Å": {"Cl85": "Si6 2.06", "Cl88": "Si9 2.06", "Si91": "H94 1.48, H92 1.48, H93 1.48, H95 1.48", "H92": "Si91 1.48"}, "loewdin_charges_e": {"Cl85": -0.19, "Cl88": -0.19, "Si91": 0.54, "H92": -0.08, "mean of all atoms": 0.04}, "gap_eV": {"r²SCAN+rVV10": 1.19, "HSE06-D3(BJ)": 1.61}, "dipole_e_Å": -0.71}, {"state": "the path's start", "is": "a minimum", "energy_eV": -0.08, "lengths_Å": {"H92–Si5": 4.85, "Si91–Cl89": 4.35, "H92–Si91": 1.48, "Si5–Cl89": 2.06}}, {"state": "the saddle", "is": "a saddle", "energy_eV": 1.94, "lengths_Å": {"H92–Si5": 1.75, "Si91–Cl89": 2.35, "H92–Si91": 1.78, "Si5–Cl89": 2.25}, "angles_deg": {"Si91–H92–Si5": 128, "Cl89–Si5–H92": 74, "H92–Si91–Cl89": 70, "Si5–Cl89–Si91": 87}, "imaginary_wavenumber_per_cm": 415, "stiff_vibrations_per_cm": [1330, 2173, 2246, 2312], "bonded_neighbours_Å": {"Si5": "H92 1.75, Cl89 2.25, Si14 2.36, Si18 2.37, Si17 2.44", "Cl89": "Si5 2.25, Si91 2.35", "Si91": "H93 1.47, H95 1.48, H94 1.49, H92 1.78, Cl89 2.35", "H92": "Si5 1.75, Si91 1.78"}, "loewdin_charges_e": {"Si5": 0.36, "Cl89": -0.14, "Si91": 0.69, "H92": -0.17, "mean of all atoms": 0.04}, "gap_eV": {"r²SCAN+rVV10": 1.2, "HSE06-D3(BJ)": 1.63}, "dipole_e_Å": -0.52}, {"state": "the path's end", "is": "a minimum", "energy_eV": -0.26, "lengths_Å": {"H92–Si5": 1.49, "Si91–Cl89": 2.06, "H92–Si91": 3.68, "Si5–Cl89": 4.32}, "stiff_vibrations_per_cm": [2194, 2248, 2259, 2262], "bonded_neighbours_Å": {"Si5": "H92 1.49, Si18 2.35, Si14 2.35, Si17 2.35", "Cl89": "Si91 2.06", "Si91": "H95 1.48, H93 1.48, H94 1.48, Cl89 2.06", "H92": "Si5 1.49"}, "loewdin_charges_e": {"Si5": 0.17, "Cl89": -0.26, "Si91": 0.78, "H92": -0.02, "mean of all atoms": 0.04}, "gap_eV": {"r²SCAN+rVV10": 1.2, "HSE06-D3(BJ)": 1.63}, "dipole_e_Å": -0.57}, {"state": "the surface after the step", "is": "a minimum", "lengths_Å": {"H92–Si5": 1.49}, "stiff_vibrations_per_cm": [2186], "bonded_neighbours_Å": {"Si5": "H92 1.49, Si18 2.35, Si17 2.35, Si14 2.35", "H92": "Si5 1.49"}, "loewdin_charges_e": {"Si5": 0.17, "H92": -0.01, "mean of all atoms": 0.04}, "gap_eV": {"r²SCAN+rVV10": 1.2, "HSE06-D3(BJ)": 1.63}, "band_edges_from_the_vacuum_eV": {"r²SCAN+rVV10": {"highest_filled": -5.97, "lowest_empty": -4.77}, "HSE06-D3(BJ)": {"highest_filled": -6.29, "lowest_empty": -4.67}}, "dipole_e_Å": -0.66}, {"state": "the leaving gas", "is": "a molecule of SiH₃Cl", "lengths_Å": {"Si91–Cl89": 2.05}, "stiff_vibrations_per_cm": [2246, 2256, 2256], "bonded_neighbours_Å": {"Cl89": "Si91 2.05", "Si91": "H95 1.48, H93 1.48, H94 1.48, Cl89 2.05"}, "loewdin_charges_e": {"Cl89": -0.26, "Si91": 0.8, "mean of all atoms": 0.06}, "homo_lumo_gap_eV": {"r²SCAN+rVV10": 7.31, "HSE06-D3(BJ)": 7.87}}]}, "structures": {"about": "Positions in Å of the reacting groups and the atoms that hold them, with the vacuum along +z. The slab is periodic in its plane, so two bonded atoms may be printed a cell apart. The minima and saddles are r²SCAN+rVV10's.", "the path's start": "Si5 1.92 5.55 17.67; Si14 1.92 3.33 16.90; Si17 0.00 6.66 16.90; Si18 3.84 6.66 16.90; Cl89 1.92 5.55 19.73; Si91 3.84 4.46 23.48; H92 3.80 4.42 22.00; H93 3.89 5.88 23.93; H94 2.63 3.81 24.03; H95 5.05 3.75 23.96", "the saddle": "Si5 2.03 5.49 17.93; Si14 1.95 3.33 16.97; Si17 0.09 6.59 16.96; Si18 3.85 6.66 16.97; Cl89 0.90 5.73 19.87; Si91 2.92 5.23 20.96; H92 3.13 5.02 19.20; H93 3.46 6.59 21.02; H94 2.03 4.98 22.13; H95 3.93 4.16 21.07", "the path's end": "Si5 1.93 5.55 17.70; Si14 1.92 3.34 16.90; Si17 0.02 6.65 16.90; Si18 3.84 6.65 16.89; Cl89 1.15 5.76 21.94; Si91 3.06 5.62 22.69; H92 1.93 5.54 19.19; H93 3.81 6.84 22.30; H94 2.97 5.53 24.16; H95 3.70 4.42 22.13"}, "run_times": ["relaxations with the learned potential PET-MAD and D3(BJ) (90 atoms): 23 s on 8 vCPUs (AMD EPYC).", "search for the step's paths with the learned potential PET-MAD and D3(BJ) (95 atoms): 1,311 s on 16 vCPUs (Intel Xeon).", "r²SCAN+rVV10 relaxation in our DFT code, with the learned potential PET-MAD choosing the steps, 4 runs (90 to 95 atoms): 38 to 54 s each on 16 vCPUs (AMD EPYC).", "r²SCAN+rVV10 single point in our DFT code, with a search for lower electronic states, 7 runs (90 to 95 atoms): 93 to 128 s each on 16 vCPUs (AMD EPYC, Intel Xeon).", "r²SCAN+rVV10 relaxation of a molecule in our DFT code, with the learned potential PET-MAD choosing the steps, 2 runs (5 atoms): 16 to 19 s each on 8 vCPUs (AMD EPYC).", "r²SCAN+rVV10 single point of a molecule in our DFT code, with a search for lower electronic states, 2 runs (5 atoms): 19 to 20 s each on 8 vCPUs (AMD EPYC).", "r²SCAN+rVV10 search for saddles and their ends in our DFT code, with the learned potential PET-MAD choosing the steps (95 atoms): 749 s on 16 vCPUs (AMD EPYC).", "rev-vdW-DF2 single point of a molecule in our DFT code, with a search for lower electronic states, 2 runs (5 atoms): 10 to 21 s each on 8 vCPUs (AMD EPYC).", "RPBE single point of a molecule in our DFT code, with a search for lower electronic states, 2 runs (5 atoms): 6 to 26 s each on 8 vCPUs (AMD EPYC, Intel Xeon).", "HSE06-D3(BJ) single point of a molecule in our DFT code, with a search for lower electronic states, 2 runs (5 atoms): 15 to 22 s each on 8 vCPUs (AMD EPYC).", "rev-vdW-DF2 single point in our DFT code, with a search for lower electronic states (90 atoms): 67 s on 16 vCPUs (AMD EPYC).", "RPBE single point in our DFT code, with a search for lower electronic states (90 atoms): 57 s on 16 vCPUs (AMD EPYC).", "HSE06-D3(BJ) single point in our DFT code, with a search for lower electronic states (90 atoms): 21 s on one H200.", "rev-vdW-DF2 single points on 4 structures in our DFT code, with a search for lower electronic states (95 atoms): 247 s on 16 vCPUs (AMD EPYC).", "RPBE single points on 4 structures in our DFT code, with a search for lower electronic states (95 atoms): 490 s on 16 vCPUs (Intel Xeon).", "HSE06-D3(BJ) single points on 4 structures in our DFT code, with a search for lower electronic states (95 atoms): 70 s on one H200.", "r²SCAN+rVV10 force constants by finite differences in our DFT code, 5 runs (90 to 95 atoms): 274 to 660 s each on 16 vCPUs (AMD EPYC).", "r²SCAN+rVV10 force constants by finite differences in our DFT code, 2 runs (5 atoms): 48 to 206 s each on 8 vCPUs (AMD EPYC, Intel Xeon).", "single points of a molecule or a capped cluster in HSE06-D3(BJ), ωB97M-V, r²SCAN+rVV10, in a triple-zeta basis, in our DFT code, 7 runs (5 to 19 atoms): 3 to 28 s each on 8 vCPUs (AMD EPYC, Intel Xeon).", "CCSD(T) of a molecule or a capped cluster in a triple-zeta basis, with MP2 in a quadruple-zeta one, in our DFT code, 4 runs (5 to 14 atoms): 4 to 71 s each on 8 vCPUs (AMD EPYC, Intel Xeon).", "CCSD(T) of a molecule or a capped cluster in a triple-zeta basis, with MP2 in a quadruple-zeta one, in our DFT code, 3 runs (19 atoms): 51 to 71 s each on 16 vCPUs (AMD EPYC)."]}